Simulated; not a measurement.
{"formula": "V2Ir9Cu", "space_group": "P4/mmm", "property": "Mössbauer parameters", "of": {"nucleus": "193Ir"}, "method": {"name": "r²SCAN", "program": "dft", "known_error": "These runs use's own PAW data, which differ from the ground state's."}, "notes": ["Spin–orbit coupling is left out, which can move the gradients at and beside Ir. In our tests it moved some heavy elements' by next to nothing, and Bi's in Bi₂Se₃ by over half."], "values": {"sites": {"Ir1": {"isomer_shift_mm_per_s": -0.04, "quadrupole_splitting_mm_per_s": -0.88, "Vzz_1e21_V_per_m2": -5.7, "asymmetry": 0, "Vzz_axis": "along c"}, "Ir2": {"isomer_shift_mm_per_s": 0.65, "quadrupole_splitting_mm_per_s": -0.81, "Vzz_1e21_V_per_m2": -5.27, "asymmetry": 0.14, "Vzz_axis": "at right angles to c"}, "Ir3": {"isomer_shift_mm_per_s": 0.79, "quadrupole_splitting_mm_per_s": -0.97, "Vzz_1e21_V_per_m2": -6.27, "asymmetry": 0, "Vzz_axis": "along c"}, "Ir4": {"isomer_shift_mm_per_s": 0.56, "quadrupole_splitting_mm_per_s": -1.03, "Vzz_1e21_V_per_m2": -6.34, "asymmetry": 0.55, "Vzz_axis": "at right angles to c"}}, "mean_isomer_shift_mm_per_s": 0.57}, "structure": {"cell": {"a": 3.808, "c": 11.414}, "sites": [["V", "2g", 0, 0, 0.3265], ["Ir", "1c", 0.5, 0.5, 0], ["Ir", "2e", 0, 0.5, 0.5], ["Ir", "2h", 0.5, 0.5, 0.335], ["Ir", "4i", 0, 0.5, 0.1709], ["Cu", "1a", 0, 0, 0]], "relaxed_in": "r²SCAN", "starting_structure": "a calculated one from the Alexandria database"}, "ground_state": {"method": "r²SCAN", "program": "dft", "energy_above_hull_meV_per_atom": 46, "magnetic_order": "none"}, "notes_on_the_results": {"notes": ["The parameters are for atoms at rest. Velocities are for the γ ray of 73 keV. The splitting has the sign of eQVzz, for the ground level's tabulated quadrupole moment Q of +751 mb (Stone, IAEA, INDC(NDS)-0833, 2021). A site's number counts its element's sites in the structure's order.", "By Löwdin's projections in the DFT code, Ir1's d orbitals hold 7.99 electrons, and dxy + dx²−y² − (dxz + dyz)/2 − dz² is +0.08, with z along the axis of Vzz; Ir3's d orbitals hold 7.88 electrons, and dxy + dx²−y² − (dxz + dyz)/2 − dz² is +0.04, with z along the axis of Vzz; Ir4's d orbitals hold 7.92 electrons, and dxy + dx²−y² − (dxz + dyz)/2 − dz² is +0.05, with z along the axis of Vzz. These counts move charge from anions to cations, so they compare only between sites with like neighbours, and to about 0.03 electron. A positive imbalance makes Vzz more positive, but uneven p orbitals, which aren't counted, often outweigh it.", "The isomer shift is against Ir metal, from the density at the nucleus by a straight line that is fitted to the measured shifts of 7 sites. So few sites make the known error itself unsure, and five of them are complex ions, which we calculated in salts of our own choice."]}, "run_times": {"this_property": ["r²SCAN single point with electric field gradients (12 atoms, 1,152 k-points): 2.9 min on 4 vCPUs (Intel Xeon).", "r²SCAN single point with electric field gradients on a coarser k-mesh as a check (12 atoms, 486 k-points): 32 s on 4 vCPUs (Intel Xeon).", "r²SCAN single point (12 atoms, 486 k-points): 72 s on 4 vCPUs (Intel Xeon).", "Together these used 19 vCPU-minutes."]}}